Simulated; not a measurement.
{"material": "amorphous Fe₇₈B₁₅Zr₇", "nominal_atomic_percent": {"B": 15.0, "Fe": 78.0, "Zr": 7.0}, "how_its_cells_were_made": "The learned potential PET-OMat-S 1.0 cooled 4 melts of about 100 atoms (starting temperature 2500 to 2700 K) at 68 to 74 K/ps, with its pressure corrected to DFT's, to 45% of their starting temperature, and then to 300 K in a few ps. VASP, in r²SCAN at one k-point, with collinear spin from a ferromagnetic start, then relaxed each glass's atoms and volume at 0 K. So fast a quench leaves more disorder than a real glass has, and the composition may really crystallise or unmix.", "cell": "Number 2 of 4. One cell's values scatter about the glass's.", "atoms_in_the_cell": {"B": 16, "Fe": 80, "Zr": 7}, "structure": {"method": "A learned potential's quench, relaxed in r²SCAN by VASP.", "cubic_cell_side_angstrom": 10.607, "positions_angstrom": {"B": [[5.34, 4.6, 1.72], [2.33, 6.92, 5.29], [3.25, 6.9, 1.25], [8.74, 6.3, 9.08], [6.77, 0.38, 8.91], [5.4, 1.65, 2.87], [1.36, 6.89, 8.62], [6.33, 0.0, 5.11], [5.1, 7.81, 9.6], [8.56, 4.23, 1.22], [9.21, 5.44, 6.29], [7.79, 2.63, 6.49], [10.18, 0.94, 3.47], [10.19, 7.37, 1.74], [3.73, 1.54, 10.29], [0.58, 4.19, 2.97]], "Fe": [[4.11, 5.61, 5.54], [4.15, 5.9, 2.83], [7.91, 2.28, 8.56], [8.56, 6.52, 4.66], [8.71, 8.27, 9.17], [6.75, 6.7, 9.04], [7.06, 1.95, 4.58], [0.22, 0.14, 5.36], [5.6, 8.08, 2.79], [3.69, 4.95, 0.43], [1.61, 9.17, 9.63], [8.4, 6.47, 0.64], [6.99, 2.83, 2.1], [4.49, 9.9, 6.21], [2.53, 3.83, 2.36], [4.83, 1.44, 4.9], [10.26, 9.34, 2.88], [4.08, 8.76, 0.93], [9.45, 2.07, 5.23], [6.34, 6.35, 6.54], [0.5, 3.09, 9.08], [0.5, 7.18, 3.65], [2.14, 2.72, 0.31], [6.75, 8.55, 5.08], [10.43, 1.02, 8.03], [2.84, 7.89, 3.12], [0.08, 4.1, 0.95], [2.04, 5.26, 4.18], [4.29, 7.82, 5.02], [3.65, 1.71, 7.17], [4.88, 0.39, 1.16], [9.28, 3.0, 2.93], [6.0, 1.02, 7.05], [10.46, 4.51, 4.96], [2.55, 0.22, 0.84], [5.16, 3.66, 3.66], [2.52, 7.83, 7.19], [6.1, 6.09, 4.29], [0.01, 6.92, 10.24], [3.01, 7.23, 9.81], [1.59, 10.54, 3.06], [6.92, 1.24, 0.29], [9.04, 2.36, 0.27], [2.61, 0.78, 5.12], [8.18, 8.07, 2.74], [9.21, 4.47, 9.75], [9.68, 8.97, 0.56], [9.7, 3.46, 7.09], [3.27, 1.7, 2.91], [1.03, 2.41, 4.1], [9.58, 5.54, 2.66], [0.28, 0.43, 10.59], [6.53, 10.47, 2.87], [1.26, 2.27, 6.58], [5.38, 1.94, 9.21], [4.75, 7.74, 7.51], [2.13, 10.33, 7.19], [9.55, 8.61, 5.11], [1.5, 8.47, 1.28], [4.62, 2.73, 1.1], [4.14, 9.97, 3.61], [7.85, 4.22, 4.92], [6.66, 8.95, 8.04], [2.07, 1.21, 9.03], [7.83, 4.75, 7.7], [3.54, 3.44, 9.12], [8.75, 0.1, 9.55], [1.61, 5.08, 9.79], [3.17, 3.26, 5.05], [0.62, 1.85, 1.87], [8.81, 0.42, 1.75], [5.46, 6.57, 0.67], [1.86, 8.98, 5.12], [8.46, 7.32, 7.0], [4.58, 5.65, 8.66], [1.45, 5.96, 1.67], [8.45, 10.52, 4.14], [10.35, 5.72, 8.01], [0.34, 6.74, 5.97], [7.17, 5.26, 2.39]], "Zr": [[4.27, 10.05, 9.04], [0.03, 8.87, 7.61], [5.51, 3.65, 6.72], [6.53, 4.15, 10.23], [6.85, 9.06, 0.31], [8.29, 10.6, 6.75], [2.16, 4.88, 7.14]]}}, "density": {"method": "The volume that VASP's r²SCAN gave after the learned potential's quench.", "known_error": "Against 31 measured amorphous metals it was 3% high on average, and its root-mean-square error in a change was 9%.", "g_per_cm3": 7.35}}